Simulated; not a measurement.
{"step": "SiH3F* → SiH3* + F*", "face": "ZrSi₂(021)", "about": "Part of a network of reactions for the thermal atomic layer deposition of ZrSi2 on itself. The slab was cut from the crystal at rev-vdW-DF2's lattice (a = 3.698, b = 14.789, c = 3.674 Å), and is 8.9 Å thick, with its lowest 56% of atoms held and Si outermost. In rev-vdW-DF2 it had the lowest surface energy, by only 2.8%, of 36 endings of 9 low-index faces that aren't polar, each in its smallest cell, at chemical potentials midway between those of the film's equilibria with its two neighbouring solids. In rev-vdW-DF2's tests of this slab with Cl, CO and an adatom, a finer k-mesh than the energies' moved an energy of adsorption by up to 0.02 eV (1.3%), a wider cell (where the site was the same) by 0.03 eV (2.3%), and more held layers by 0.10 eV (7.1%), where the percentages are of those energies' mean size. By rev-vdW-DF2's static energies this ending would take up more Si even at the film's Si-poor limit, so a lone fragment here binds to a face that would probably be partly covered.", "method": "Plane-wave PAW DFT in our DFT code. rev-vdW-DF2 made the structures and vibrations, from starts that learned potentials proposed, and r²SCAN+rVV10, optB88-vdW and RPBE are single points on those structures. optB88-vdW is close kin to rev-vdW-DF2, so their agreement shows little, and RPBE has no dispersion, so it binds large fragments too weakly. A star marks what is adsorbed. Each fragment is alone in its cell on a clean face, where a film that grows is crowded and rough. Energies are electronic, with no zero-point energy unless they say so. The slab is Zr18Si36, with its lowest 30 atoms held, in a cell of 0.92 nm² by 25 Å, with a dipole correction. Its k-mesh is 2×2 shifted for structures and 3×3 for energies, which are extrapolated from a Gaussian smearing of 0.2 eV. Each energy had a search for lower electronic states. rev-vdW-DF2's also tested for a magnet, and the other methods have spin only where it found one. Wavenumbers are with the slab held still, so by the reduced mass the stretch of a bond to one of its atoms is too low, by up to about half where that atom is much the lighter. Reactants and products are each at their lowest found, and apart, from runs that aren't among those timed here. For a metal complex that any cycle doses, a whole silane, H2, O2, O3 and N2O, that is only among the forms in which it lands from the gas. Free molecules and solids were relaxed in rev-vdW-DF2 too, in cells and meshes of their own, and each method has one cutoff for them and the slab. Atoms count as bonded within 1.22 times the sum of their covalent radii plus 0.1 Å, and hollows of different stacking aren't told apart.", "search": "The learned potential PET-MAD began 18 scans and 40 guesses with the bonds half made, and refined the lowest, which it also tried at 24 other places. Another learned potential climbed from 32 copies of the lowest tops. DFT tried 3 of the lowest paths, and a lower one may exist. Moves between sites and conformers are taken to be faster than the step. One calculator jumped between all these structures, which is the likely cause of any warning on its trajectory's energy.", "known_errors": ["Against 15 barriers of small molecules on Ru, Rh, Ir and NiAl, derived from measurements (three are those of functionals that match molecular beams, one of them RPBE), the mean absolute error was 0.41 eV (46% of the mean size) in rev-vdW-DF2, 0.50 (55%) in r²SCAN+rVV10, 0.35 (39%) in optB88-vdW and 0.16 (18%) in RPBE. On average rev-vdW-DF2 put the 7 from the gas 0.56 eV (77%) too low, the 5 splittings on the surface 0.29 eV (31%) too low and the 3 recombinations 0.28 eV (22%) too high. In rev-vdW-DF2, 29 differences between them of over 0.2 eV (0.87 on average) were 58% off, and 86% had the right sign. So rev-vdW-DF2 missed our pass mark (0.2 eV and 25%, with differences under 50% off and 85% right in sign). RPBE met it. Trends between faces are barely tested. No measured case had a halogen, a precursor or a large ligand, or was on Mo or a silicide.", "A random 162 steps were searched again on PET-MAD alone, about three times as hard and from another seed. In rev-vdW-DF2 its top was over 0.1 eV lower (about 14% of a typical barrier) in 24, and that much higher in 11. Only 10 of the lower ones were converged saddles that lead to the products, and those were at most 0.5 eV lower.", "As a test of the program alone, VASP made r²SCAN+rVV10 single points on the same structures for 1099 steps of smaller fragments without spin. Its barriers differed from our DFT code's by a mean 0.004 eV (0.6% of their mean size), and by at most 0.03."], "outcome": "The top is a saddle that was converged on DFT's forces, with a negative curvature along its mode. DFT relaxations from its two sides gave the structures before and after it. Those could stop at 0.05 eV/Å, so either may be a shelf and no true minimum. It's the highest point of a path of several stages, not all of which DFT followed.", "top_above_the_reactants_eV": {"rev-vdW-DF2": 0.48, "r²SCAN+rVV10": 0.48, "optB88-vdW": 0.52, "RPBE": 0.71, "range": "0.23 eV, 42% of their mean size (0.04 eV without RPBE)"}, "top_above_the_free_molecule_eV": {"rev-vdW-DF2": -0.01, "r²SCAN+rVV10": -0.02, "optB88-vdW": 0.03, "RPBE": 0.72, "range": "0.74 eV, 379% of their mean size (0.05 eV without RPBE)", "signs": "too near zero to tell"}, "reaction_energy_eV": {"rev-vdW-DF2": -1.04, "r²SCAN+rVV10": -1.21, "optB88-vdW": -0.99, "RPBE": -0.85, "range": "0.36 eV, 35% of their mean size (0.22 eV without RPBE)", "signs": "agree"}, "rates": {"about": "By transition-state theory, at kT/h over the highest in free energy of the top and the two sides, with no tunnelling, diffusion or count of equivalent paths. Where two fragments meet, a constant is per site, and is to be multiplied by both coverages. The adsorbate's atoms vibrate harmonically on a rigid slab, with imaginary modes and those under 50 cm⁻¹ raised to that, which understates the entropy of what is loosely bound.", "°C": [200, 300, 400], "forward": {"rev-vdW-DF2_zero_point_change_to_the_top_eV": -0.05, "rev-vdW-DF2_prefactor_over_the_top_at_300_°C_per_s": "3.3e+11", "log10_rate_constant_per_s": {"rev-vdW-DF2": [7.0, 7.8, 8.3], "r²SCAN+rVV10": [7.0, 7.8, 8.4], "optB88-vdW": [6.5, 7.4, 8.0], "RPBE": [4.5, 5.7, 6.6], "range": [2.5, 2.1, 1.8], "range_without_RPBE": [0.5, 0.4, 0.4]}}, "backward": {"rev-vdW-DF2_zero_point_change_to_the_top_eV": -0.02, "rev-vdW-DF2_prefactor_over_the_top_at_300_°C_per_s": "3.1e+12", "log10_rate_constant_per_s": {"rev-vdW-DF2": [-3.5, -0.7, 1.3], "r²SCAN+rVV10": [-5.2, -2.1, 0.0], "optB88-vdW": [-3.4, -0.6, 1.4], "RPBE": [-4.0, -1.1, 0.9], "range": [1.8, 1.5, 1.4], "range_without_RPBE": [1.8, 1.5, 1.4]}}, "from_the_gas": {"about": "Of an ideal gas that is trapped at every collision, and then either leaves or takes this step, on 15 sites a nm².", "collisions_per_site_and_s_at_10_Pa": [11000.0, 10000.0, 9600.0], "log10_chance_per_collision": {"rev-vdW-DF2": [-4.0, -3.9, -3.8], "r²SCAN+rVV10": [-3.9, -3.8, -3.7], "optB88-vdW": [-4.4, -4.2, -4.1], "RPBE": [-11.7, -10.3, -9.3], "range": [7.8, 6.5, 5.6], "range_without_RPBE": [0.5, 0.4, 0.4]}}}, "in_rev-vdW-DF2": {"apart": {"SiH3F*": "Si to 1 Zr; H to 1 Zr", "F*": "F to 1 Si and 1 Zr", "SiH3*": "Si to 1 Si and 1 Zr; H to 1 Zr"}, "along_the_path": {"before": {"eV_against_the_top_on_the_structures_mesh": -0.3, "parting_F1–Si2_Å": 1.75, "bonded": "F to 1 Zr; Si to 2 Si and 2 Zr; H to 1 Zr; H to 1 Si"}, "top": {"eV_against_the_top_on_the_structures_mesh": 0.0, "parting_F1–Si2_Å": 2.13, "bonded": "F to 1 Zr; Si to 1 Si and 1 Zr; H to 1 Zr"}, "after": {"eV_against_the_top_on_the_structures_mesh": -0.68, "parting_F1–Si2_Å": 3.57, "bonded": "F to 1 Si and 1 Zr; Si to 1 Si and 1 Zr; H to 1 Zr"}}, "at_the_top": {"bonds_to_the_slab_Å": {"F1–Zr(s)": [2.19], "Si2–Si(s)": [2.36], "Si2–Zr(s)": [3.04], "H3–Zr(s)": [2.12]}, "own_bonds_Å": {"F1–Si2": 2.13, "Si2–H3": 1.61, "Si2–H4": 1.5, "Si2–H5": 1.5}, "bader_charge_e": -0.6, "bader_charges_e": {"F1": -0.8, "Si2": 2.09, "H3": -0.64, "H4": -0.62, "H5": -0.63}, "work_function_eV": {"clean": 4.95, "with_it": 4.96}, "d_band_centre_of_the_bonded_atoms_when_clean_eV": 1.29, "largest_move_of_a_slab_atom_Å": 0.17, "wavenumbers_cm-1": "213i 127 144 165 295 314 402 484 663 833 939 1109 1544 2058 2073", "structure_Å": "F1 0.00 0.00 0.93; Si2 1.06 1.79 1.37; H3 2.27 2.75 0.91; H4 0.47 2.66 2.45; H5 1.87 0.77 2.10; Zr(s) 0.48 -0.54 -1.15; Zr(s) 2.53 2.54 -1.18; Si(s) -0.24 2.24 -0.55"}}, "notes": ["SiH3F* is taken as it lands from the gas, with no full bond from its Si to the slab. A form with one may be much lower, and may be the one in which it lands on another face."], "run_times": ["a search for a fragment's poses with the learned potential PET-MAD (59 atoms): 153 s on 16 vCPUs (Intel Xeon).", "a search for a step's saddles with the learned potential PET-MAD (59 atoms): 710 s on 16 vCPUs (Intel Xeon).", "rev-vdW-DF2 search for a saddle and its ends in our DFT code, with the learned potential PET-MAD choosing the steps, 2 runs (59 atoms): 283 to 3,228 s each on 16 vCPUs (AMD EPYC, Intel Xeon).", "rev-vdW-DF2 relaxation of a slab in our DFT code (54 atoms): 18 s on 16 vCPUs (AMD EPYC).", "rev-vdW-DF2 single point on a slab in our DFT code, with a search for lower electronic states, 3 runs (54 to 59 atoms): 11 to 406 s each on 16 vCPUs (AMD EPYC, Intel Xeon).", "r²SCAN+rVV10 single point on a slab in our DFT code, with a search for lower electronic states, 2 runs (54 to 59 atoms): 105 to 183 s each on 16 vCPUs (Intel Xeon).", "optB88-vdW single point on a slab in our DFT code, with a search for lower electronic states, 2 runs (54 to 59 atoms): 43 to 50 s each on 16 vCPUs (Intel Xeon).", "RPBE single point on a slab in our DFT code, with a search for lower electronic states, 2 runs (54 to 59 atoms): 16 to 22 s each on 16 vCPUs (AMD EPYC, Intel Xeon).", "searches for saddles and their ends with a learned potential, and not DFT (59 atoms): 30 s on one shared H100.", "rev-vdW-DF2 force constants of an adsorbate by finite differences in our DFT code (59 atoms): 457 s on 16 vCPUs (Intel Xeon)."]}